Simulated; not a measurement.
{"formula": "CdBr2", "space_group": "R-3m", "property": "Bader charges", "method": {"name": "r²SCAN+rVV10, with Bader's analysis of the density", "program": "our DFT code", "known_error": "In our tests on over 100 crystals, our DFT code's and VASP's mean charges of an element differed by 0.01 e in the median, and by about 0.3 e at most, in perchlorates, where our DFT code's match a calculation with all the electrons."}, "notes": ["A Bader charge is not an oxidation state: in a salt it's usually smaller, and in an alloy it also counts how the atoms share the space.", "Our own script averages the atoms' charges, and gives any maximum of the density on a bond between two like atoms of a non-metal or metalloid to those atoms.", "The remaining notes are on the crystal's structure and ground state.", "The gap of a halide in r²SCAN+rVV10 is typically 25 to 35% too narrow, by our tests."], "values": {"mean_charges_e": {"Cd": 1.08, "Br": -0.54}, "mean_basin_volumes_Å3": {"Cd": 16.8, "Br": 34.6}}, "structure": {"cell": {"a": 3.981, "c": 18.869}, "sites": [["Cd", "3a", 0, 0, 0], ["Br", "6c", 0, 0, 0.2503]], "relaxed_in": "r²SCAN+rVV10", "starting_structure": "a calculated one from the Materials Project"}, "ground_state": {"method": "r²SCAN+rVV10", "program": "our DFT code", "energy_above_hull_meV_per_atom": 0, "magnetic_order": "none"}, "run_times": {"this_property": ["Our DFT code, r²SCAN+rVV10 single point with Bader charges (3 atoms, 500 k-points): 5 s on 4 vCPUs (AMD EPYC)."]}}